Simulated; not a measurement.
{"formula": "C10H13Cl3S2Se", "space_group": "P-1", "property": "refractive index and optical absorption", "method": {"name": "r²SCAN+rVV10 by independent particles, moved to HSE06's gap, without excitons, local fields, phonons or spin–orbit coupling", "program": "dft", "known_error": "In our tests on three crystals of molecules or rare-gas atoms the refractive index was 6 to 9% too high, partly because their relaxed cells are denser than the measured ones."}, "notes": ["Local fields, which are strong in a molecule or a molecular ion, would lower the index most along its bonds, and can halve the birefringence.", "The onsets rest on HSE06's gap, which is too narrow in such crystals, and leave out excitons, which lower a real edge and so take back much of that error, or reverse it. In our two tests, that gap lay 0.3 and 0.4 eV above the measured edge of absorption.", "Coordinates of k are in the reciprocal axes of the conventional cell.", "The remaining notes are on the crystal's structure and ground state.", "In a crystal of molecules, the gap in r²SCAN+rVV10 was typically 35 to 45% narrower than by G₀W₀ in our tests."], "caution": "Some of these results are doubtful; see the notes after them.", "structure": {"cell": {"a": 7.552, "b": 9.14, "c": 10.848, "alpha": 95.3, "beta": 96.45, "gamma": 106.57}, "sites": [["C", "2i", 0.009, 0.1147, 0.1655], ["C", "2i", 0.0915, 0.7327, 0.0276], ["C", "2i", 0.0827, 0.0394, 0.2682], ["C", "2i", 0.0831, 0.3285, 0.0447], ["C", "2i", 0.1313, 0.2519, 0.1421], ["C", "2i", 0.1655, 0.9466, 0.907], ["C", "2i", 0.1869, 0.2876, 0.458], ["C", "2i", 0.2148, 0.8691, 0.0035], ["C", "2i", 0.3013, 0.6325, 0.7463], ["C", "2i", 0.3169, 0.3046, 0.224], ["H", "2i", 0.0127, 0.9962, 0.6642], ["H", "2i", 0.0609, 0.3043, 0.4102], ["H", "2i", 0.128, 0.9417, 0.2341], ["H", "2i", 0.1317, 0.6745, 0.1037], ["H", "2i", 0.1567, 0.2204, 0.535], ["H", "2i", 0.1811, 0.4336, 0.0259], ["H", "2i", 0.1809, 0.6437, 0.7886], ["H", "2i", 0.2613, 0.0527, 0.8881], ["H", "2i", 0.2912, 0.3979, 0.4921], ["H", "2i", 0.2902, 0.5108, 0.7265], ["H", "2i", 0.3064, 0.6882, 0.6613], ["H", "2i", 0.3505, 0.9155, 0.0608], ["H", "2i", 0.3563, 0.4246, 0.2671], ["Se", "2i", 0.4037, 0.8126, 0.3761], ["S", "2i", 0.2892, 0.1834, 0.3528], ["S", "2i", 0.4964, 0.2716, 0.1393], ["Cl", "2i", 0.1226, 0.6214, 0.3446], ["Cl", "2i", 0.2839, 0.954, 0.5629], ["Cl", "2i", 0.4748, 0.2923, 0.7822]], "relaxed_in": "r²SCAN+rVV10", "starting_structure": "a measured one from the Crystallography Open Database"}, "values": {"refractive_index_at_long_wavelengths": 1.88, "electronic_permittivity": 3.53, "refractive_index_at_589_nm": 1.93, "refractive_index_at_589_nm_by_polarisation": {"at 31° from b": 1.8, "at 25° from c": 1.94, "at 41° from a": 2.06}, "birefringence_at_long_wavelengths": 0.224, "birefringence_at_589_nm": 0.255, "abbe_number": 22, "onset_of_direct_absorption_at_1_per_μm_eV": 4.11, "onset_above_band_gap_eV": 0.59, "onset_of_direct_absorption_at_10_per_μm_eV": 4.96, "direct_absorption_at_589_nm_per_μm": 0, "efficiency_of_an_ideal_solar_cell_0.5_μm_thick_by_direct_absorption_percent": 0.2}, "ground_state": {"method": "r²SCAN+rVV10", "program": "dft", "energy_above_hull_meV_per_atom": 103, "magnetic_order": "none"}, "notes_on_the_results": {"notes": ["Every transition is moved up by 0.91 eV, which makes the least direct gap 3.52 eV, as in HSE06. That is also its band gap.", "The transition across r²SCAN+rVV10's least direct gap, at the zone-boundary point k = (0.5, 0, −0.5), is forbidden or nearly so: its Kane energy 2|p|²/m is under 0.01 eV. The first transition at that point whose mean Kane energy is 1 eV or more lies 1.55 eV higher.", "Direct absorption that is under 1 per μm, but can still matter in a thick piece, begins at the least direct gap of 3.52 eV.", "Some polarisation reaches 1 per μm at 3.85 eV, but from 3.90 to 4.08 eV none does, and only at 4.17 eV do they all. The first polarisation lies at 38° from c and the last at 28° from a, 81° apart. In between, the strongest absorption falls back to 0.20 per μm, at 4.02 eV.", "Up to 11 eV, the mean ε₂, smoothed by 0.1 eV, has 5 peaks, of which the lowest in energy and the most prominent are 5.5 at 5.2 eV, 4.7 at 5.6 eV, 7.1 at 6.2 eV and 2.6 at 9.0 eV.", "Spin–orbit coupling, which is left out, narrows the band gap by 0.07 eV, and may move the onsets by as much.", "A weaker band lies below the main absorption, and the onset at 1 per μm may be either's."]}, "run_times": {"this_property": ["HSE06 single point with band energies (58 atoms, 18 k-points, bands at 6 k-points): 38 s on 32 vCPUs (Intel Xeon).", "r²SCAN+rVV10 single point with independent-particle optics (58 atoms, 24 k-points, 260 bands, k·p interpolation between the k-points): 40 s on 16 vCPUs (AMD EPYC).", "r²SCAN+rVV10 single point with independent-particle optics (58 atoms, 24 k-points, 1 k-point for the optics, 86 empty bands): 21 s on 16 vCPUs (AMD EPYC).", "Together these used 37 vCPU-minutes."]}}